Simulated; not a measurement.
{"formula": "LaIrSi", "space_group": "P4/nmm", "property": "orbital make-up of the electronic states", "method": {"name": "r²SCAN, with Löwdin's projections of the states", "program": "our DFT code", "known_error": "In our tests on 61 crystals, our DFT code and VASP agreed within 0.05 eV on a centre and 1 point on a share nine times in ten, but another choice of orbitals often changes a share by 10 to 60% of itself, and typically moves a centre by 0.1 eV, or by 0.3 for an early metal's d and 0.7 for a metal's p."}, "notes": ["Our DFT code projects the states on free atoms' orbitals, made orthogonal by Löwdin's method, and our own script averages over energy, so counts and shares are approximate.", "A shell's centre is the mean energy of the middle 80% of its filled states, over all its element's atoms, and its marks are the means around their 10% and 90% points. Its count includes its share of the bonds, so a formally empty shell has one too.", "Energies are from the valence-band top, and states are counted down to −12 eV, or −17 for La 5d and Si 3p. A shell may have gaps between its marks, so its centre is a mean and needn't be a level. Weight in a distant band can pull a mark far out, and the centre too.", "The shares of the highest filled and the lowest empty state are means over any states that are degenerate with them. Those within 0.3 eV can differ, since a flatter band nearby can outweigh that state.", "The d shell of La is wide enough to take in part of the neighbours' states, so its weight in the filled states can be too high.", "The f shell of La is empty in the free atom, so its count is mixed in from other states, and its weight in the filled states depends much on the projection.", "r²SCAN puts the empty f levels of La too low, so their share of the lowest empty states can be too high.", "These states are calculated without spin–orbit coupling, which would split Ir 5d.", "The remaining notes are on the crystal's structure and ground state.", "In an intermetallic compound, boride, carbide or silicide of a transition metal, the gap in r²SCAN can be too wide as well as too narrow."], "caution": "Some of these results are doubtful; see the notes after them.", "values": {"filled_shells": {"La 5d": {"electrons_per_atom": 2.3, "centre_eV": -2.22, "lower_mark_eV": -6.7, "upper_mark_eV": -0.5}, "La 4f": {"electrons_per_atom": 0.2, "centre_eV": -2.17, "lower_mark_eV": -5.6, "upper_mark_eV": -0.4}, "Ir 5d": {"electrons_per_atom": 8.0, "centre_eV": -3.74, "lower_mark_eV": -6.3, "upper_mark_eV": -1.8}, "Si 3p": {"electrons_per_atom": 2.7, "centre_eV": -3.73, "lower_mark_eV": -6.2, "upper_mark_eV": -1.2}}, "shares_within_0.3_eV_of_the_valence_band_top_percent": {"La 5d": 33, "Si 3p": 21, "Ir 5d": 8, "La 4f": 5, "the rest": 33}, "shares_within_0.3_eV_of_the_conduction_band_bottom_percent": {"La 5d": 58, "Ir 5d": 11, "Si 3p": 8, "La 4f": 7, "the rest": 16}, "shares_of_the_highest_filled_state_percent": {"Si 3p": 22, "La 5d": 16, "Ir 5d": 9, "La 4f": 4, "the rest": 50}, "shares_of_the_lowest_empty_state_percent": {"La 5d": 49, "Ir 5d": 13, "Si 3p": 6, "La 4f": 5, "the rest": 27}}, "structure": {"origin_choice": 2, "cell": {"a": 4.091, "c": 7.919}, "sites": [["La", "2c", 0.25, 0.25, 0.3108], ["Ir", "2a", 0.75, 0.25, 0], ["Si", "2c", 0.25, 0.25, 0.8335]], "relaxed_in": "r²SCAN", "starting_structure": "a calculated one from the Alexandria database"}, "ground_state": {"method": "r²SCAN", "program": "our DFT code", "energy_above_hull_meV_per_atom": 81, "magnetic_order": "none"}, "notes_on_the_results": {"notes": ["The rest of the states lies in shells that aren't named, such as most elements' outer s, or in no orbital, as between the atoms. At the highest filled state it is so large that the named shells are a poor description. Most metals' empty p shells aren't projected on, so their neighbours' counts and shares take in part of that weight.", "The remaining notes are on the crystal's structure and ground state.", "The crystal lies 81 meV per atom above another structure of this formula, a measured one (COD 2107015) in space group P2_13."]}, "run_times": {"this_property": ["Our DFT code, r²SCAN single point with density of states (6 atoms, 196 k-points, 1,372-point k-mesh for the density of states): 43 s on 4 vCPUs (Intel Xeon)."]}}